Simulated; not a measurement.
{"formula": "Mg3Ni4Ge4", "space_group": "Immm", "property": "plasma frequency and Fermi velocity", "method": {"name": "r²SCAN", "program": "The DFT code and BoltzTraP2 26.3.1", "known_error": "In our tests on 28 metals, its plasma frequencies missed the measured ones by 13% in the median and were mostly too high, most of all in the magnets Fe and FeSn, at 1.7 and 2.6 times the measured."}, "notes": ["BoltzTraP2 interpolated the bands from 1513 irreducible k-points. The sums over the Fermi surface are at 300 K, without spin–orbit coupling. The plasma frequency is Drude's, unscreened. All electrons are taken to have one mean free path λ, which isn't calculated. Correlations that make electrons heavier are left out."], "structure": {"cell": {"a": 3.865, "b": 6.706, "c": 12.531}, "sites": [["Mg", "2a", 0, 0, 0], ["Mg", "4j", 0.5, 0, 0.3734], ["Ni", "8l", 0, 0.307, 0.3232], ["Ge", "4h", 0, 0.1887, 0.5], ["Ge", "4i", 0, 0, 0.2227]], "relaxed_in": "r²SCAN", "starting_structure": "a calculated one from the Alexandria database"}, "values": {"plasma_frequency_eV": 4.52, "rms_fermi_velocity_1e5_m_per_s": 5.42, "resistivity_times_mean_free_path_1e-16_ohm_m2": 14.1, "lowest_plasma_frequency_eV": 4.02, "highest_plasma_frequency_eV": 5.33, "resistivity_times_mean_free_path_along_best_axis_1e-16_ohm_m2": 10.9, "resistivity_times_mean_free_path_along_worst_axis_1e-16_ohm_m2": 18.4}, "ground_state": {"method": "r²SCAN", "program": "dft", "energy_above_hull_meV_per_atom": 59, "magnetic_order": "none"}, "notes_on_the_results": {"notes": ["The plasma frequency is 5.33 eV along a, 4.09 along b and 4.02 along c, with a root mean square of 4.52. On their own k-mesh, these sums have 0.39 states per eV and atom at the Fermi level.", "The resistivity times λ is 10.9 × 10⁻¹⁶ Ω m² along a, 15.0 along b and 18.4 along c, with a harmonic mean of 14.1."]}, "run_times": {"this_property": ["r²SCAN single point with band energies, 8 runs (11 atoms, 300 k-points): from 8 s (bands at 221 k-points) to 20 s (bands at 320 k-points) on 16 vCPUs, summing to 2.0 min.", "BoltzTraP2, band interpolation and Boltzmann transport, 4 runs (11 atoms, 7 bands): from 5 s (93 irreducible k-points) to 18 s (1,513 irreducible k-points) on 4 vCPUs (AMD EPYC), summing to 38 s.", "Together these used 35 vCPU-minutes."]}}